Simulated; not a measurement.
{"kind": "the pinning of a ferroelectric domain wall by a point defect", "material": "AlN", "phase": "wurtzite (P6₃mc), whose non-polar parent has flat hexagonal layers. That phase is assumed, and needn't be the stable one, nor switch in practice", "condition": "on its own relaxed lattice", "wall": "180° wall on (21-30), an IDB* with a kink every 2½ cells, whose step moves those kinks", "defect": "P in place of N, neutral", "site": "at (0.667, 0.333, 0) of the non-polar parent's cell", "method": "Plane-wave PAW DFT at 0 K, with no applied field and no zero-point energy, in our DFT code, whose builds are named with the runs below. The main method is r²SCAN+rVV10, on whose forces the structures were relaxed. The periodic cell has 216 sites and two walls, and is 27 Å long. Its vectors are held at the clean cell's, midway through a step. The defect repeats every 8.2 Å along the wall, one to 82 Å², and every energy is for that area. One wall was put at 8 places, 1.0 Å apart. At each, the defect began on its own site, wherever the switching had carried that, and its diffusion wasn't searched. Deep in a domain the defect lies 8.5 Å or more from either wall. Each time DFT relaxed it, the learned potential PET-MAD then relaxed 11 shaken copies, and DFT tried the lowest other forms that it found, and those from the wall's other places, if any. A wall's stated distance leaves out any slide or lean of under a fifth of a step. At its lowest place, the host's moves and any empty site count from a clean cell whose wall lies only about there, which can shift them by 0.1 Å or more. A climbing elastic band joins each place to the next. It began on the clean wall's path, and on another too where PET-MAD found a lower one from other orders of the moving rows. The values in r²SCAN, PBEsol, LDA and HSE06 are single points on the main method's structures, stretched to each one's own lattice, which tend to agree better than separate relaxations would. Our DFT code's energies are on a shifted 2×2×1 k-mesh, at a cutoff of 540 eV (510 in HSE06). Its search for lower electronic states was on for each of those points, which were closed shells, without spin.", "numerical_checks": "For 55 cases in AlN, GaN and ZnO, a cell of 1.5 or 2 times the area, with longer columns, changed 54 bindings by 0.012 eV on average (7% of their mean size, and 0.15 eV at most, though some under 0.04 eV rose by half or more), and one by 0.22 eV, or 46% (GaN's N vacancy with a charge of +3, which took another form in the wider cell). But the barrier through the defect, less the clean wall's, fell in 46 of the 47 that have one, on average by about 100% of its mean size, and in nine enough to change its sign. For three defects in PbTiO₃, at 2.25 times the area, those two changes were 27% and 87%. For six at HfO₂'s Pbca wall, at twice the area, they were 7% and 104%, and for a charged vacancy the second changed sign. At another of HfO₂'s (010) walls three bindings fell by 8 to 38%, most for a charged vacancy that had held the wall partway through a step. So barriers, and such bindings, hold only for the cell that is named. Other walls of fluorites, and the niobates, hadn't been compared so. In 16 cases VASP's bindings on the same structures differed by 4% on average. Three times as many shaken copies changed none of 15 defects in AlN, HfO₂ and PbTiO₃ by over 1 meV, but shakes can miss a lower form altogether. Only fluorites can have had such starts, and the method says if they did. ", "series": ["The 180° wall on (21-30), an IDB* with a kink every 2½ cells, whose step moves those kinks, in AlN, on its own relaxed lattice, with a defect at (0.667, 0.333, 0) of the non-polar parent's cell, in a supercell of 216 sites, changing the defect", "The 180° wall on (21-30), an IDB* with a kink every 2½ cells, whose step moves those kinks, in AlN, with P in place of N, neutral, at (0.667, 0.333, 0) of the non-polar parent's cell, changing the cell's width"], "lab_check": "No measured barrier or binding energy was found, nor any directly measured wall energy, so those are unchecked. The main method met five of six marks on walls' structure and gap, which were set beforehand. At GaN's (10-10) wall one domain's Ga layers lie 7.5 pm along c from the other's N layers, against a measured 8 ± 1 (7% less), and the wall expands by 4.7 pm, against 0 ± 4, which is the miss (1.7% of the planes' spacing; Labat et al., doi:10.1021/acsnano.5b03857). That plane is lower than (11-20), as is seen. The gap there is unchanged within 0.4%, where luminescence suggests a fall of 0.55% (arXiv:1607.04036). That met its mark only barely, so small changes of a gap shouldn't be trusted. In GaN with 31% Sc, the steps between facing columns are 2% larger for the metals, and 15% smaller for N, than those imaged in a film that its authors modelled at that share (arXiv:2312.08645).", "doubts": ["Some of these results are doubtful; see the notes after them."], "frame": "The wall lies in the xy plane, with the domain A above it and B below, and a step moves it upwards, so that B grows. From the non-polar parent, A's cations are shifted against its anions towards +x, and B's towards −x, and at a 90° wall both towards +z as well. A row is a line of atoms along x.", "meanings": "The binding energy is how far the lowest of the wall's places lies below the defect deep in the domain that it prefers. It's about zero or negative for a defect that repels the wall. The highest climb is the largest rise from any place to a later one as the wall passes, where steps beyond those calculated are taken to have the clean barrier.", "binding_energy_eV": {"r²SCAN+rVV10": 0.058, "r²SCAN": 0.057, "PBEsol": 0.05, "LDA": 0.051, "HSE06": 0.055}, "energy_deep_in_B_less_that_deep_in_A_eV": {"r²SCAN+rVV10": 0.0, "r²SCAN": 0.0, "PBEsol": 0.0, "LDA": 0.0, "HSE06": 0.0}, "clean_wall's_barrier_eV": {"r²SCAN+rVV10": 1.025, "r²SCAN": 1.027, "PBEsol": 0.94, "LDA": 0.976, "HSE06": 1.011}, "barrier_of_the_step_through_the_defect_upwards_and_downwards_eV": {"r²SCAN+rVV10": [0.848, 0.834], "r²SCAN": [0.86, 0.846], "PBEsol": [0.759, 0.743], "LDA": [0.789, 0.773], "HSE06": [0.849, 0.832]}, "highest_climb_to_pass_the_defect_upwards_and_downwards_eV": {"r²SCAN+rVV10": [1.256, 1.298], "r²SCAN": [1.261, 1.302], "PBEsol": [1.147, 1.186], "LDA": [1.183, 1.222], "HSE06": [1.246, 1.286]}, "agreement": "The methods agree on the sign of the defect's binding energy to the wall, and span 14% of the largest value. The methods agree on the sign of the barrier of the step through the defect, as the mean of its two directions, less the clean wall's, and span 13% of the largest value. The methods agree on the sign of the highest climb to pass the defect, in the harder direction, less the clean wall's barrier, and span 11% of the largest value.", "as_the_wall_passes": {"states": ["defect deep in A", "wall 3.7 Å below the defect", "top of band 1", "wall 2.7 Å below the defect", "top of band 2", "wall 1.7 Å below the defect", "top of band 3", "wall 0.7 Å below the defect", "top of band 4", "wall 0.3 Å above the defect", "top of band 5", "wall 1.4 Å above the defect", "top of band 6", "wall 2.4 Å above the defect", "top of band 7", "wall 3.4 Å above the defect", "defect deep in B"], "energies_eV": {"r²SCAN+rVV10": [0.0, -0.016, 1.071, 0.107, 1.128, 0.114, 1.24, 0.153, 1.001, 0.167, 1.089, 0.095, 1.208, 0.077, 1.009, -0.058, 0.0], "r²SCAN": [0.0, -0.016, 1.069, 0.105, 1.129, 0.112, 1.245, 0.166, 1.026, 0.18, 1.104, 0.107, 1.216, 0.076, 1.009, -0.057, 0.0], "PBEsol": [0.0, -0.012, 0.994, 0.104, 1.045, 0.115, 1.136, 0.125, 0.884, 0.141, 0.989, 0.072, 1.099, 0.078, 0.934, -0.05, 0.0], "LDA": [0.0, -0.012, 1.029, 0.105, 1.08, 0.115, 1.171, 0.124, 0.913, 0.139, 1.021, 0.069, 1.136, 0.078, 0.969, -0.051, 0.0], "HSE06": [0.0, -0.015, 1.058, 0.106, 1.116, 0.117, 1.231, 0.169, 1.017, 0.185, 1.096, 0.112, 1.201, 0.078, 0.997, -0.056, 0.0]}}, "in_r²SCAN+rVV10": {"clean_wall_energy_mJ_per_m2": 292, "single_domain": {"lattice_Å": {"a": 3.104, "c": 4.973}, "change_of_polarisation_as_the_wall_passes_by_Berry_phases_µC_per_cm2": 269.7}, "deep_in_A": {"P in place of N": {"distances_to_the_nearest_counter_ions_Å": [2.18, 2.18, 2.18, 2.22, 3.03], "Bader_charge": -2.37}, "furthest_move_of_a_host_atom": "Al, by 0.35 Å"}, "deep_in_B": {"P in place of N": {"distances_to_the_nearest_counter_ions_Å": [2.18, 2.18, 2.18, 2.22, 3.04], "Bader_charge": -2.37}, "furthest_move_of_a_host_atom": "Al, by 0.35 Å"}, "at_the_lowest_of_the_wall's_places": {"P in place of N": {"distances_to_the_nearest_counter_ions_Å": [2.18, 2.18, 2.2, 2.22, 3.03], "Bader_charge": -2.37}, "furthest_move_of_a_host_atom": "Al, by 0.34 Å"}}, "from_the_last_filled_level_to_the_first_empty_one_on_the_k-mesh_deep_in_A_deep_in_B_and_at_the_lowest_place_eV": {"r²SCAN+rVV10": [4.94, 4.94, 4.92], "HSE06": [5.58, 5.58, 5.56], "with_the_walls_and_no_defect": {"r²SCAN+rVV10": 5.59, "HSE06": 6.35}}, "structure_in_r²SCAN+rVV10": {"about": "The atoms within 3.9 Å of the defect at the lowest of the wall's places, in Å from it.", "atoms": ["P 0.000 0.000 0.000", "Al -0.703 -2.025 -0.419", "Al -0.707 1.325 -1.587", "Al -0.723 0.659 1.966", "Al 2.221 -0.010 -0.025", "Al -3.031 -0.011 -0.028", "N -0.035 2.362 2.076", "N 2.567 0.592 1.729", "N -2.578 0.590 1.737", "N 2.566 -1.821 -0.376", "N 2.566 1.196 -1.424", "N -0.030 -0.608 3.114", "N -0.022 2.990 -1.094", "N -2.579 -1.832 -0.383", "N -0.015 -3.026 1.006", "N -2.581 1.202 -1.436", "N -0.013 -2.381 -2.122", "N -0.015 0.620 -3.171", "Al -0.600 3.441 0.667", "Al -0.581 -2.329 2.666", "Al 1.895 2.316 2.000", "Al 1.894 -0.593 3.019", "Al 1.879 -2.947 0.985", "Al 1.886 2.920 -1.062", "Al 1.890 -2.348 -2.060", "Al 1.890 0.600 -3.085", "Al -0.599 -1.158 -3.433"]}, "notes_on_the_results": {"doubts": ["The lowest place is at an end of the range, so a deeper one may lie beyond it."]}, "run_times": ["r²SCAN+rVV10 relaxation of the unit cell in our DFT code, with starts or steps proposed by the learned potential PET-MAD, and its Berry phases (4 atoms): 26 s on 8 vCPUs (AMD EPYC).", "r²SCAN+rVV10 relaxations and elastic bands of a clean wall in our DFT code, with starts or steps proposed by the learned potential PET-MAD (108 atoms): 710 s on 8 vCPUs (AMD EPYC).", "r²SCAN+rVV10 single points in our DFT code, with a search for lower electronic states, 2 runs (108 to 216 atoms): 142 to 404 s each on 8 vCPUs (AMD EPYC).", "r²SCAN+rVV10 relaxations and elastic bands of the clean wall in the defect's cell, in our DFT code, with starts or steps proposed by the learned potential PET-MAD (216 atoms): 2,170 s on 16 vCPUs (AMD EPYC).", "r²SCAN+rVV10 relaxations of the defect with the wall at one place, in our DFT code, with starts or steps proposed by the learned potential PET-MAD, 10 runs (216 atoms): 115 to 222 s each on 16 vCPUs (AMD EPYC).", "r²SCAN+rVV10 relaxations in our DFT code, where the defect's forms at the wall's places differed, from each other's: 5 s on 16 vCPUs (AMD EPYC).", "r²SCAN+rVV10 elastic bands of one step of the wall, in our DFT code, with starts or steps proposed by the learned potential PET-MAD, 7 runs (216 atoms): 636 to 1,319 s each on 16 vCPUs (AMD EPYC).", "r²SCAN relaxation of the unit cell in our DFT code, with starts or steps proposed by the learned potential PET-MAD, and its Berry phases (4 atoms): 22 s on 8 vCPUs (AMD EPYC).", "r²SCAN single points in our DFT code, with a search for lower electronic states (216 atoms): 356 s on 8 vCPUs (AMD EPYC).", "PBEsol relaxation of the unit cell in our DFT code, with starts or steps proposed by the learned potential PET-MAD, and its Berry phases (4 atoms): 20 s on 8 vCPUs (AMD EPYC).", "PBEsol single points in our DFT code, with a search for lower electronic states (216 atoms): 223 s on 8 vCPUs (AMD EPYC).", "LDA relaxation of the unit cell in our DFT code, with starts or steps proposed by the learned potential PET-MAD, and its Berry phases (4 atoms): 17 s on 8 vCPUs (AMD EPYC).", "LDA single points in our DFT code, with a search for lower electronic states (216 atoms): 212 s on 8 vCPUs (AMD EPYC).", "HSE06 relaxation of the unit cell in our DFT code, with starts or steps proposed by the learned potential PET-MAD (4 atoms): 19 s on 8 vCPUs (AMD EPYC).", "HSE06 single points in our DFT code, with a search for lower electronic states, 2 runs (216 atoms): 95 to 192 s each on one H200.", "r²SCAN+rVV10 single points in our DFT code, with a search for lower electronic states (216 atoms): 874 s on 16 vCPUs (AMD EPYC).", "r²SCAN single points in our DFT code, with a search for lower electronic states (216 atoms): 564 s on 16 vCPUs (AMD EPYC).", "PBEsol single points in our DFT code, with a search for lower electronic states (216 atoms): 637 s on 16 vCPUs (AMD EPYC).", "LDA single points in our DFT code, with a search for lower electronic states (216 atoms): 307 s on 16 vCPUs (AMD EPYC)."]}